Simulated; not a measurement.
{"formula": "SiC", "space_group": "P6_3mc", "property": "point defect", "of": {"defect": "Ta on Si's site", "site": ["Si", "2a", 0, 0, 0]}, "method": {"name": "HSE06 supercell at one k-point, with the atoms relaxed from where r²SCAN left them after a search in PBEsol, and corrected for its size, with r²SCAN's changes of energy in a larger supercell of 184 atoms", "program": "VASP 6.6.1, with our DFT code for the band gap and the permittivities, and pydefect 0.10.1 for the correction", "known_error": "Twenty donors' levels were 0.13 eV from measured ones on average, but the eight deeper than 0.1 eV were 0.3 off and the worst 1.2; those tests had no larger supercell and no relaxation in the hybrid. This method failed a later check on impurities of many sorts, though it would have passed without the cases in Ge. It missed 11 of 52 measured levels, and we allowed at most a fifth. With each missed one put at a band edge, it was off by 17% of the gap on average, and a guess of mid-gap by 24%. That leaves out 54 more, which it hadn't settled or hadn't been run for. Of the 33 in hosts other than Ge it missed 2, and was off by 9%, against that guess's 24%."}, "notes": ["Where Ta has a partly filled d or f shell, its levels are less sure, since its starting structures and spins come from semilocal functionals, and a hybrid too can misplace such a shell.", "Only the nearest neighbours are listed, so longer bonds may be left out. An element's sites are numbered in the order in which the structure lists them.", "Spin–orbit coupling is left out, though it is strong in the 5d shell of Ta, so any level or spin that involves that shell is less sure.", "The remaining notes are on the crystal's structure and ground state.", "A crystal with this formula and space group has been made, but this one began from another, predicted structure, and needn't have the same arrangement of atoms.", "The gap in r²SCAN is typically 20 to 30% too narrow, by our tests."], "caution": "Some of these results are doubtful; see the notes after them.", "values": {"host_band_gap_eV": 3.14, "stable_charges": [1, 0], "further_charges_may_be_stable": true, "transition_levels": [{"charges": "+1/0", "above_valence_band_eV": 2.51, "below_conduction_band_eV": 0.63}], "capture_of_a_carrier": {"charge_before": 0, "captures": "hole", "zero_phonon_line_eV": 2.51, "relaxation_energy_eV": 0.39, "mean_phonon_energy_meV": 83, "huang_rhys_factor": 4.7, "classical_barrier_to_nonradiative_capture_eV": 2.83, "emission_peak_if_radiative_eV": 2.11, "emission_width_at_300_K_eV": 0.44}}, "structure": {"cell": {"a": 3.078, "c": 10.076}, "sites": [["Si", "2a", 0, 0, 0], ["Si", "2b", "1/3", "2/3", 0.2501], ["C", "2a", 0, 0, 0.1874], ["C", "2b", "1/3", "2/3", 0.4381]], "relaxed_in": "r²SCAN", "starting_structure": "a calculated one from the Alexandria database"}, "ground_state": {"method": "r²SCAN", "program": "our DFT code", "energy_above_hull_meV_per_atom": 0, "magnetic_order": "none"}, "notes_on_the_results": {"notes": ["Charges from +1 to −3 were calculated, in a supercell of 96 atoms whose images lie 10.1 Å apart. There, at one mean-value k-point, away from Γ, VASP relaxed 43 defect structures with PBEsol, and then, with r²SCAN, the best at each charge that the defect held. A relaxation stops, often at its first step in the second functional, once it is predicted to gain under 4 meV more in the first or 8 meV in the second, and that gain is counted. One that runs out of steps may have up to 50 meV left. The size correction (after Kumagai and Oba) uses a static permittivity of 9.8 to 10.4 by axis. Each of two sites of Si had its own search through the charges. The numbers here are for the site Si1, on which the defect costs least in r²SCAN, to within 0.05 eV, at a charge of 0.", "VASP then relaxed the perfect cell and five of the defect's structures in HSE06, on the same lattice. The perfect cell's atoms hardly moved. The valence-band top is the perfect cell's highest level, moved by r²SCAN's step from its k-point to the true top, and the gap of 3.1 eV is HSE06's by our DFT code.", "With r²SCAN, VASP also relaxed the states that are stable or nearly so in a larger supercell, of 184 atoms whose images lie 13.0 Å apart, and corrected them likewise. That changed their energies by −0.06 eV at +1 and −0.04 eV at 0. HSE06 wasn't run in that cell, and its energies at those charges are given the same changes.", "As the Fermi level rises through the gap, the defect's charge goes from +1 to 0. (+1/0) lies 2.51 eV above the valence-band top and 0.63 eV below the conduction-band bottom. No negative state was found to be stable in the gap (but no starting structure put a second electron into the first one's distortion).", "Counting from the valence-band top, the study from r²SCAN's energies, in the same gap, has (+1/0) at 2.35 eV. That study's energy at a charge of 0 isn't plain r²SCAN's, whose self-interaction tends to spread a carrier. The trapped electron's energy is taken from its orbital, as calculated in the same structure without that carrier.", "At a charge of +1, it has 4 C at 2.02 Å, where Si had 4 C at 1.88 Å. At a charge of 0, with one unpaired electron and 79% of the atoms' spin on one Ta, it has 4 C at 2.02 to 2.12 Å, where Si had 4 C at 1.88 Å.", "The defect's own relaxation in HSE06 gained 0.00 eV at +1, 0.00 eV at 0 and 0.01 eV at −1. With self-interaction taken out, the study in r²SCAN traps an electron 0.80 eV from the conduction-band bottom, at a charge of 0. Methods can differ by half an eV or more on such a carrier, even on one structure.", "At a charge of 0 the defect can capture a hole from the valence-band top, which frees 2.51 eV. The atoms then move, by 1.6 amu^½ Å in mass-weighted distance, and give 0.39 eV to phonons, so the emission peaks at 2.11 eV. Of that relaxation, 0.10 eV is the correction for the cell's size, mostly for the ions' polarisation beyond it. The motion and its forces are only those within the cell. By the forces that set off that motion, the phonons' mean energy is 83 meV, and so the Huang–Rhys factor is 4.7. That makes the band 0.43 eV wide at half its height in the cold, and 0.44 eV at 300 K. The two states' parabolas cross 2.8 eV up, which is the classical barrier to capture without light. Any error in HSE06's gap passes into these energies. Stiff modes rule the phonons' mean energy, so the Huang–Rhys factor is a lower bound. This isn't the light of a transition within Ta's own d or f shells, which wasn't calculated. In our one test, HSE06 put the emission of C in GaN 0.6 eV too low.", "The levels on the other site are only for information, and are from r²SCAN's energies in the first supercell, counted from HSE06's valence-band top. On Si2 it costs 0.12 eV more in mid-gap, and has (+1/0) at 2.31 eV.", "These further numbers aren't settled. A state at a charge of −2 isn't counted, since a carrier is held only weakly or loosely, and a distortion that wasn't calculated might trap it. If it is counted, then by HSE06's own states, at +1, 0, −1 and −2, the uncounted state at a charge of −2 misses being stable by 0.60 eV. The energy of so spread an electron depends on the cell. At its one k-point, the perfect crystal's lowest empty level lies 0.43 eV above the conduction-band bottom, and the electron gains up to 0.13 eV by exchange with itself.", "HSE06 often makes so wide a gap too narrow, by a few tenths of an eV or, in the widest, by over 2 eV, so levels may lie further from one edge or both than is given, and one just inside the true gap may be missed.", "The functionals r²SCAN, HSE06 and DD-RSH-CAM agree that this defect can turn positive (a donor level), but not on whether it can also turn negative (an acceptor level): in r²SCAN and HSE06 it is stable at a charge of +1 and 0; in DD-RSH-CAM at +1, 0 and −1. A level counts here however deep it is, and needn't dope the crystal. Further charges may be stable in each. The one level that can be compared is (+1/0): r²SCAN, HSE06 and DD-RSH-CAM put it 75%, 80% and 78% of the way up their gaps, and differ by 5% of the gap. These results aren't independent: each hybrid starts from r²SCAN's structures and spins and tries no other charge, and r²SCAN takes HSE06's band edges.", "Across a series of dopants on Si's site in this crystal, r²SCAN, HSE06 and DD-RSH-CAM agree on the trend of the levels that all three give as values. Among 8 dopants, 39 pairs of those levels have the same charges and lie at least 5% of the gap apart in some functional, and all three put 39 of these pairs in the same order. That leaves out any level that one of them doesn't settle, on which they may agree less. On whether a dopant can turn positive, negative, both or neither anywhere in the gap, they agree for 6 of the 8 whose stable charges all three give."]}, "run_times": {"this_property": ["Our DFT code, r²SCAN single point (8 atoms, 192 k-points): 10 s on 4 vCPUs (Intel Xeon).", "Our DFT code, HSE06 single point with band energies (8 atoms, 192 k-points, bands at 2 k-points): 10 s on 16 vCPUs (Intel Xeon).", "Our DFT code, r²SCAN single point with band energies (8 atoms, 300 k-points, bands at 4 k-points): 7 s on 4 vCPUs (Intel Xeon).", "Our DFT code, r²SCAN DFPT Γ-point phonons, permittivity and Born charges with their ground state (8 atoms, 192 k-points, further k-points of its own for the field's response): 13 s on 16 vCPUs (Intel Xeon).", "pydefect, finite-size charge corrections, 67 runs: 2 to 5 s each on 4 vCPUs (AMD EPYC), summing to 2.6 min.", "Its runs, timed or not, include those on the perfect crystal, and the semilocal search for the defect's structures."]}}